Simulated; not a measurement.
{"series": "Competing phases: rutile TiO₂ with 1 M for Ti in 8 formula units, stress-free", "what_changes": "M", "about": "These values are gathered from the members' own records, and the series may have further members that aren't given here. A pair of members is compared in the methods that have both. The methods disagree on it if two put it in opposite orders, each by more than any stated margin, and it's otherwise too close to tell if one is within that margin. Signs are counted likewise. A percentage is null where the mean size is within the margin. Agreement between methods doesn't show that they're right.", "quantities": [{"quantity": "the anatase phase's energy over the rutile one's, in meV per formula unit", "methods_and_checks": ["DFT in VASP at 0 K, in small ordered cells, from structures that the learned potential PET-MAD proposed. Each functional has its own relaxations, but for HSE06, which is on the r²SCAN+rVV10 structures. Of the checks against measurements that bear on such cells, r²SCAN+rVV10 passed none and missed 1, as the members' records say. A doped cell is one arrangement in one shape of cell, either of which can decide the sign of a change. Every method here puts undoped anatase, brookite and α-PbO₂-type TiO₂ below rutile, though all three are measured to lie above it."], "members": [{"member": "C", "r²SCAN+rVV10": 66.8, "PBEsol": 13.9, "LDA": 43.2, "HSE06": 0.7}, {"member": "Ce", "r²SCAN+rVV10": -3.2, "PBEsol": -58.7, "LDA": -30.8, "HSE06": -96.0}, {"member": "Ge", "r²SCAN+rVV10": 19.4, "PBEsol": -41.1, "LDA": -12.0, "HSE06": -66.9}, {"member": "Hf", "r²SCAN+rVV10": -3.3, "PBEsol": -62.9, "LDA": -36.8, "HSE06": -90.9}, {"member": "Si", "r²SCAN+rVV10": 5.3, "PBEsol": -50.8, "LDA": -23.5, "HSE06": -78.4}, {"member": "Sn", "r²SCAN+rVV10": 29.7, "PBEsol": -33.6, "LDA": -3.5, "HSE06": -59.7}, {"member": "Te", "r²SCAN+rVV10": 38.4, "PBEsol": -17.5, "LDA": 13.0, "HSE06": -55.7}, {"member": "Zr", "r²SCAN+rVV10": -6.5, "PBEsol": -65.7, "LDA": -39.4, "HSE06": -93.4}], "agreement": {"margin": 1.5, "all methods": {"on_each_member's_sign": {"agree": 3, "disagree": 4, "too_close_to_tell": 1}, "on_each_pair's_order": {"agree": 26, "disagree": 2}}, "PBEsol against r²SCAN+rVV10": {"on_each_member's_sign": {"agree": 4, "disagree": 4}, "on_each_pair's_order": {"agree": 27, "disagree": 0, "too_close_to_tell": 1}, "mean_difference": -57.9, "mean_absolute_difference_as_percent_of_the_mean_size": 268.3, "mean_absolute_difference_in_changes_between_members_as_percent_of_their_mean_size": 13.4}, "LDA against r²SCAN+rVV10": {"on_each_member's_sign": {"agree": 5, "disagree": 3}, "on_each_pair's_order": {"agree": 27, "disagree": 0, "too_close_to_tell": 1}, "mean_difference": -29.6, "mean_absolute_difference_as_percent_of_the_mean_size": 137.0, "mean_absolute_difference_in_changes_between_members_as_percent_of_their_mean_size": 15.2}, "HSE06 against r²SCAN+rVV10": {"on_each_member's_sign": {"agree": 3, "disagree": 4, "too_close_to_tell": 1}, "on_each_pair's_order": {"agree": 26, "disagree": 1, "too_close_to_tell": 1}, "mean_difference": -85.9, "mean_absolute_difference_as_percent_of_the_mean_size": 398.0, "mean_absolute_difference_in_changes_between_members_as_percent_of_their_mean_size": 30.1}}}, {"quantity": "the α-PbO₂-type phase's energy over the rutile one's, in meV per formula unit", "methods_and_checks": ["DFT in VASP at 0 K, in small ordered cells, from structures that the learned potential PET-MAD proposed. Each functional has its own relaxations, but for HSE06, which is on the r²SCAN+rVV10 structures. Of the checks against measurements that bear on such cells, r²SCAN+rVV10 passed none and missed 1, as the members' records say. A doped cell is one arrangement in one shape of cell, either of which can decide the sign of a change. Every method here puts undoped anatase, brookite and α-PbO₂-type TiO₂ below rutile, though all three are measured to lie above it."], "members": [{"member": "C", "r²SCAN+rVV10": 24.3, "PBEsol": 25.8, "LDA": 18.3, "HSE06": 43.9}, {"member": "Ce", "note": "The α-PbO₂-type cell is partly rebuilt, since its framework has 2 bonds that the ideal phase lacks.", "r²SCAN+rVV10": -76.5, "PBEsol": -56.3, "LDA": -76.2, "HSE06": -48.0}, {"member": "Ge", "r²SCAN+rVV10": -26.7, "PBEsol": -23.4, "LDA": -31.9, "HSE06": -5.0}, {"member": "Hf", "r²SCAN+rVV10": -41.4, "PBEsol": -34.8, "LDA": -44.2, "HSE06": -20.8}, {"member": "Si", "r²SCAN+rVV10": -27.9, "PBEsol": -23.3, "LDA": -33.7, "HSE06": -5.0}, {"member": "Sn", "r²SCAN+rVV10": -32.7, "PBEsol": -28.5, "LDA": -35.6, "HSE06": -12.3}, {"member": "Te", "r²SCAN+rVV10": -30.1, "PBEsol": -21.4, "LDA": -28.7, "HSE06": -14.2}, {"member": "Zr", "r²SCAN+rVV10": -47.7, "PBEsol": -39.1, "LDA": -49.3, "HSE06": -25.0}], "agreement": {"margin": 1.5, "all methods": {"on_each_member's_sign": {"agree": 8, "disagree": 0}, "on_each_pair's_order": {"agree": 24, "disagree": 3, "too_close_to_tell": 1}}, "PBEsol against r²SCAN+rVV10": {"on_each_member's_sign": {"agree": 8, "disagree": 0}, "on_each_pair's_order": {"agree": 25, "disagree": 2, "too_close_to_tell": 1}, "mean_difference": 7.21, "mean_absolute_difference_as_percent_of_the_mean_size": 18.8, "mean_absolute_difference_in_changes_between_members_as_percent_of_their_mean_size": 20.3}, "LDA against r²SCAN+rVV10": {"on_each_member's_sign": {"agree": 8, "disagree": 0}, "on_each_pair's_order": {"agree": 25, "disagree": 2, "too_close_to_tell": 1}, "mean_difference": -2.83, "mean_absolute_difference_as_percent_of_the_mean_size": 8.5, "mean_absolute_difference_in_changes_between_members_as_percent_of_their_mean_size": 10.9}, "HSE06 against r²SCAN+rVV10": {"on_each_member's_sign": {"agree": 8, "disagree": 0}, "on_each_pair's_order": {"agree": 26, "disagree": 1, "too_close_to_tell": 1}, "mean_difference": 21.5, "mean_absolute_difference_as_percent_of_the_mean_size": 56.1, "mean_absolute_difference_in_changes_between_members_as_percent_of_their_mean_size": 13.2}}}, {"quantity": "the brookite phase's energy over the rutile one's, in meV per formula unit", "methods_and_checks": ["DFT in VASP at 0 K, in small ordered cells, from structures that the learned potential PET-MAD proposed. Each functional has its own relaxations, but for HSE06, which is on the r²SCAN+rVV10 structures. Of the checks against measurements that bear on such cells, r²SCAN+rVV10 passed none and missed 1, as the members' records say. A doped cell is one arrangement in one shape of cell, either of which can decide the sign of a change. Every method here puts undoped anatase, brookite and α-PbO₂-type TiO₂ below rutile, though all three are measured to lie above it."], "members": [{"member": "Ce", "r²SCAN+rVV10": -45.8, "PBEsol": -60.7, "LDA": -60.1, "HSE06": -67.6}, {"member": "Ge", "r²SCAN+rVV10": -2.2, "PBEsol": -27.9, "LDA": -18.6, "HSE06": -25.8}, {"member": "Hf", "r²SCAN+rVV10": -20.3, "PBEsol": -45.1, "LDA": -37.5, "HSE06": -45.5}, {"member": "Si", "r²SCAN+rVV10": -18.9, "PBEsol": -41.8, "LDA": -34.4, "HSE06": -40.8}, {"member": "Sn", "r²SCAN+rVV10": 5.5, "PBEsol": -20.7, "LDA": -10.2, "HSE06": -19.4}, {"member": "Te", "r²SCAN+rVV10": -18.2, "PBEsol": -33.3, "LDA": -22.5, "HSE06": -51.9}, {"member": "Zr", "r²SCAN+rVV10": -25.3, "PBEsol": -48.9, "LDA": -41.3, "HSE06": -49.4}], "agreement": {"margin": 1.5, "all methods": {"on_each_member's_sign": {"agree": 6, "disagree": 1}, "on_each_pair's_order": {"agree": 17, "disagree": 3, "too_close_to_tell": 1}}, "PBEsol against r²SCAN+rVV10": {"on_each_member's_sign": {"agree": 6, "disagree": 1}, "on_each_pair's_order": {"agree": 19, "disagree": 0, "too_close_to_tell": 2}, "mean_difference": -21.9, "mean_absolute_difference_as_percent_of_the_mean_size": 112.5, "mean_absolute_difference_in_changes_between_members_as_percent_of_their_mean_size": 28.2}, "LDA against r²SCAN+rVV10": {"on_each_member's_sign": {"agree": 6, "disagree": 1}, "on_each_pair's_order": {"agree": 19, "disagree": 0, "too_close_to_tell": 2}, "mean_difference": -14.2, "mean_absolute_difference_as_percent_of_the_mean_size": 73.0, "mean_absolute_difference_in_changes_between_members_as_percent_of_their_mean_size": 21.5}, "HSE06 against r²SCAN+rVV10": {"on_each_member's_sign": {"agree": 6, "disagree": 1}, "on_each_pair's_order": {"agree": 17, "disagree": 2, "too_close_to_tell": 2}, "mean_difference": -25.0, "mean_absolute_difference_as_percent_of_the_mean_size": 128.6, "mean_absolute_difference_in_changes_between_members_as_percent_of_their_mean_size": 21.6}}}, {"quantity": "its energy over the compounds into which it could split, in meV per formula unit", "methods_and_checks": ["DFT in VASP at 0 K, in small ordered cells, from structures that the learned potential PET-MAD proposed. Each functional has its own relaxations, but for HSE06, which is on the r²SCAN+rVV10 structures. For such cells it has no check against measurements. A doped cell is one arrangement in one shape of cell, either of which can decide the sign of a change."], "members": [{"member": "Ge", "r²SCAN+rVV10": 30.5, "PBEsol": 26.8, "LDA": 30.3, "HSE06": 30.7}, {"member": "Sn", "r²SCAN+rVV10": 38.9, "PBEsol": 40.0, "LDA": 43.6, "HSE06": 38.3}], "agreement": {"margin": 1.5, "all methods": {"on_each_member's_sign": {"agree": 2, "disagree": 0}, "on_each_pair's_order": {"agree": 1, "disagree": 0}}, "PBEsol against r²SCAN+rVV10": {"on_each_member's_sign": {"agree": 2, "disagree": 0}, "on_each_pair's_order": {"agree": 1, "disagree": 0}, "mean_difference": -1.3, "mean_absolute_difference_as_percent_of_the_mean_size": 6.9, "mean_absolute_difference_in_changes_between_members_as_percent_of_their_mean_size": 57.1}, "LDA against r²SCAN+rVV10": {"on_each_member's_sign": {"agree": 2, "disagree": 0}, "on_each_pair's_order": {"agree": 1, "disagree": 0}, "mean_difference": 2.25, "mean_absolute_difference_as_percent_of_the_mean_size": 7.1, "mean_absolute_difference_in_changes_between_members_as_percent_of_their_mean_size": 58.3}, "HSE06 against r²SCAN+rVV10": {"on_each_member's_sign": {"agree": 2, "disagree": 0}, "on_each_pair's_order": {"agree": 1, "disagree": 0}, "mean_difference": -0.2, "mean_absolute_difference_as_percent_of_the_mean_size": 1.2, "mean_absolute_difference_in_changes_between_members_as_percent_of_their_mean_size": 9.5}}}]}